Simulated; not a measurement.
{"formula": "CsErCdTe3", "space_group": "Cmcm", "property": "band gap under pressure", "method": {"name": "r²SCAN+rVV10, from cells of slightly less and more volume with the shape and atoms relaxed, at 0 K", "program": "our DFT code", "known_error": "In our tests of r²SCAN on nine mostly stiff crystals without moments, the gap's dE/d ln V was on average 1.0 eV from the measured one and its dE/dP 7 meV per GPa, though a soft crystal's error per GPa can be many times that; none of those tests used our PAW files with 4f in the core."}, "notes": ["With 4f held in the core, the band edges are those of the other electrons, and the real crystal may have a 4f level between them.", "The slopes leave out spin–orbit coupling, which can change them.", "The remaining notes are on the crystal's structure and ground state.", "Er is calculated as trivalent, with its 4f electrons held in the core, so their moment and levels are left out. Its PAW file is pslibrary's, regenerated with an added f projector that was set by agreement with VASP.", "The gap in r²SCAN+rVV10 is typically 20 to 30% too narrow, by our tests.", "With spin–orbit coupling a gap in r²SCAN+rVV10 is usually too narrow, so it needn't be nearer the real one than the gap without.", "The ground state's values with spin–orbit coupling are our DFT code's without it, plus the changes that VASP finds in r²SCAN, since our DFT code can't add it with our PAW files that hold 4f electrons in the core."], "caution": "Some of these results are doubtful; see the notes after them.", "structure": {"cell": {"a": 4.465, "b": 16.732, "c": 11.707}, "sites": [["Cs", "4c", 0, 0.2511, 0.25], ["Er", "4a", 0, 0, 0], ["Cd", "4c", 0, 0.5416, 0.25], ["Te", "4c", 0, 0.9362, 0.25], ["Te", "8f", 0, 0.3762, 0.5435]], "relaxed_in": "r²SCAN+rVV10", "starting_structure": "a measured one from the Crystallography Open Database"}, "values": {"gap_slope_with_pressure_meV_per_GPa": -93.5, "gap_slope_with_log_volume_eV": 1.99, "least_direct_gap_slope_with_log_volume_eV": 0.93, "hydrostatic_bulk_modulus_GPa": 21.2}, "ground_state": {"method": "r²SCAN+rVV10", "program": "our DFT code", "energy_above_hull_meV_per_atom": 0, "band_gap_eV": 1.84, "band_gap_with_spin_orbit_eV": 1.58, "magnetic_order_without_4f_moments": "none"}, "notes_on_the_results": {"notes": ["With 2% less and more volume (steps of 0.02 in ln V), and the shape and atoms relaxed, the pressure changes by +0.44 and −0.41 GPa, which is a bulk modulus of 21.2 GPa. Each 1% of volume changes a by 0.21%, b by 0.59% and c by 0.20%.", "The r²SCAN+rVV10 gap changes by −42 meV when squeezed and by +38 meV when stretched, so dE/d ln V is 1.99 eV and dE/dP is −93.5 meV per GPa.", "The least direct gap changes by −20 meV when squeezed and by +17 meV when stretched, so its dE/d ln V is 0.93 eV and its dE/dP is −43.7 meV per GPa.", "A slope of under 1 eV in the volume is within the method's error, so even its sign is unsure.", "The remaining notes are on the crystal's structure and ground state.", "The ground state's band edges weren't searched for again with spin–orbit coupling, so its gap with that may be too wide."]}, "run_times": {"this_property": ["Our DFT code, r²SCAN+rVV10 relaxation in a fixed cell, 8 runs (12 atoms, 120 k-points): from 13 s (1 step) to 35 s (4 steps) on 16 vCPUs (AMD EPYC), summing to 3.0 min.", "Our DFT code, r²SCAN+rVV10 single point with band energies, 2 runs (12 atoms, 24 k-points, bands at 54 k-points): 10 to 12 s each on 16 vCPUs (AMD EPYC).", "Our DFT code, r²SCAN+rVV10 single point with band energies (12 atoms, 24 k-points, bands at 21 k-points): 19 s on 4 vCPUs (AMD EPYC).", "Together these used 56 vCPU-minutes."]}}